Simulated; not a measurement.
{"formula": "CsTaSe3", "space_group": "P6_3mc", "property": "orbital make-up of the electronic states", "method": {"name": "r²SCAN+rVV10, with Löwdin's projections of the states", "program": "our DFT code", "known_error": "In our tests on 61 crystals, our DFT code and VASP agreed within 0.05 eV on a centre and 1 point on a share nine times in ten, but another choice of orbitals often changes a share by 10 to 60% of itself, and typically moves a centre by 0.1 eV, or by 0.3 for an early metal's d and 0.7 for a metal's p."}, "notes": ["Our DFT code projects the states on free atoms' orbitals, made orthogonal by Löwdin's method, and our own script averages over energy, so counts and shares are approximate.", "A shell's centre is the mean energy of the middle 80% of its filled states, over all its element's atoms, and its marks are the means around their 10% and 90% points. Its count includes its share of the bonds, so a formally empty shell has one too.", "Energies are from the valence-band top, and states are counted down to −17 eV. A shell may have gaps between its marks, so its centre is a mean and needn't be a level. Weight in a distant band can pull a mark far out, and the centre too.", "The shares of the highest filled and the lowest empty state are means over any states that are degenerate with them. Those within 0.3 eV can differ, since a flatter band nearby can outweigh that state.", "The rest of the states lies in shells that aren't named, such as most elements' outer s, or in no orbital, as between the atoms. Most metals' empty p shells aren't projected on, so their neighbours' counts and shares take in part of that weight.", "The empty d shell of Cs isn't projected on, so the other atoms' shares take in part of that weight.", "These states are calculated without spin–orbit coupling, which would split Cs 5p, Se 4p and Ta 5d."], "caution": "The crystal's structure or ground state is in some doubt; see the notes after the results.", "structure": {"cell": {"a": 7.535, "c": 6.129}, "sites": [["Cs", "2b", "1/3", "2/3", 0], ["Ta", "2a", 0, 0, 0.2054], ["Se", "6c", 0.1605, 0.8395, 0.4973]], "relaxed_in": "r²SCAN+rVV10", "starting_structure": "a calculated one from the Materials Project"}, "values": {"filled_shells": {"Cs 5p": {"electrons_per_atom": 6.0, "centre_eV": -8.26, "lower_mark_eV": -8.3, "upper_mark_eV": -8.0}, "Ta 5d": {"electrons_per_atom": 3.7, "centre_eV": null, "lower_mark_eV": null, "upper_mark_eV": -1.9}, "Se 4p": {"electrons_per_atom": 4.6, "centre_eV": -2.57, "lower_mark_eV": -4.4, "upper_mark_eV": -0.8}}, "shares_within_0.3_eV_of_the_valence_band_top_percent": {"Se 4p": 99, "the rest": 1}, "shares_within_0.3_eV_of_the_conduction_band_bottom_percent": {"Se 4p": 68, "Ta 5d": 29, "the rest": 4}, "shares_of_the_highest_filled_state_percent": {"Se 4p": 100}, "shares_of_the_lowest_empty_state_percent": {"Se 4p": 65, "Ta 5d": 29, "the rest": 6}}, "ground_state": {"method": "r²SCAN+rVV10", "program": "our DFT code", "energy_above_hull_meV_per_atom": 5, "magnetic_order": "none"}, "notes_on_the_results": {"notes": ["Part of Ta 5d lies far down, among the s bands, which pull its lower mark down to −9.4 eV, and can pull its centre too, which comes out at −3.60 eV, so neither is given as a value.", "The highest energy at which Cs 5p holds most of the states is −8.17 eV, and the next band begins 2.45 eV above that.", "The remaining notes are on the crystal's structure and ground state.", "The crystal lies 5 meV per atom above another structure of this formula, one from the Materials Project in space group Pnma.", "In r²SCAN+rVV10, a gap as narrow as this crystal's is often half the real one, or less."]}, "run_times": {"this_property": ["Our DFT code, r²SCAN+rVV10 single point with density of states (10 atoms, 5×5×5 k-mesh, 9×9×9 k-mesh for the density of states): 26 s on 16 vCPUs (Intel Xeon)."]}}